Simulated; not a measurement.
{"material": "amorphous SiO₂/largely crystalline HfO₂ with an oxide layer of 75% B and 25% Tm", "family": "dipole layers between amorphous silica and largely crystalline hafnia", "design": {"dopant": "Tm", "codopant": "B", "share": 75}, "added_cations_1e14_per_cm2": {"B": 5.44, "Tm": 1.81}, "method": "Learned potentials made this structure. NEP89 quenched the two films, and PET-MAD relaxed them, and then, with every mass set to 25 u, melted the middle of the stack at 5000 K, held it at 3200 K for 4.5 ps, cooled it to 1400 K in 9 ps and then to 100 K, and relaxed it. r²SCAN in our DFT code at 500 eV (PAW, Γ point, dipole correction) then relaxed it for up to 12 steps, towards 0.12 eV/Å. Atoms tagged 0 stayed where the potentials put them, and those tagged 2 moved as one body. The undoped stacks' and crystalline oxides' values were calculated beforehand in our DFT code, with the same PAW files. A threshold shift is the vacuum step of a blank, which is the same stack with a layer of HfO₂, less this stack's. The learned potential is poor for open 4f shells, so it melted Lu in place of Tm, and only the DFT relaxation tells the two apart. There Tm is trivalent, with its 4f electrons held in the core, so their levels are left out of the gap.", "check_against_measurements": "This method missed its check: for six elements, differences between mean shifts were 0.32 V off, where 0.25 was allowed and predicting no change gives 0.44. That supports a large change's direction, and not its size. The other quantities are unchecked. No measured shift was compared for B. No measured shift was compared for Tm.", "limits": "There is no silicon channel, gate metal or fixed charge, and the layer was put at the interface by hand. The potentials have no explicit long-range electrostatics. PET-MAD's energies favour large dipoles more than r²SCAN's do, so it probably exaggerates differences between layers. The slab's free faces can set its gap. The melt's height is fixed by an assumed volume for each oxide, which the added thickness mostly repeats.", "note": "This is one small glass. Its step scatters from glass to glass by 0.6 to 1.2 V, depending on the layer, so only the mean of many is a prediction. A state's shares are as our DFT code divides it among the atoms, and another division would give other shares.", "caution": "Some of these results are doubtful; see the notes after them.", "zero_of_the_shifts": "The blank only adds HfO₂ to HfO₂, which should shift nothing, yet its vacuum step lies 0.26 ± 0.05 V from that of the stack with no layer, for an unknown cause. So the zero of these shifts is unsure by about that much, and those from the blank were mostly more negative than the measured ones. This layer's mean shift is negative from the blank and positive from the stack with no layer, so the calculation doesn't show which way it moves a threshold.", "threshold_shift_of_all_cells_V": {"mean": -0.228, "standard_error": 0.086, "cells": 127, "mean_from_the_stack_with_no_layer": 0.036}, "r2SCAN": {"vacuum_step_hafnia_less_silica_eV": -1.155, "slab_gap_eV": 4.508, "highest_filled_state_shares": {"O": 0.95, "Si": 0.0, "Hf": 0.05, "B": 0.0, "Tm": 0.0}, "lowest_empty_state_shares": {"O": 0.42, "Si": 0.0, "Hf": 0.56, "B": 0.0, "Tm": 0.01}, "threshold_shift_V": -0.707, "largest_force_left_eV_per_angstrom": 0.084, "dopants": {"B": {"effective_coordination_number": 2.96, "oxygen_bond_angstrom": 1.375, "share_of_its_oxygens_on_Si": 0.31, "share_of_its_oxygens_on_Hf": 0.56}, "Tm": {"effective_coordination_number": 4.73, "oxygen_bond_angstrom": 2.191, "share_of_its_oxygens_on_Si": 0.27, "share_of_its_oxygens_on_Hf": 0.64}}, "Si_O_Si_bridges": 44, "oxygens_on_one_Si": 8, "O_O_bonds": 0}, "structure_from_the_learned_potentials": {"cell_angstrom": [10.5, 10.5, 29.0], "elements": "O O O O Si O Si O O O O O Si O O Si Si Si O Si Si O O O Si O Si O O Si O O O Si O O O O O Si Si O O Si O O O O O Si Si O O O O O O Si Si O Si O O O Si Si O O Si O O Si O Hf Hf O O O O O O O O O O O O Hf O O Hf Hf O O O Hf Hf O O Hf O Hf Hf O Hf Hf Hf Hf O O Hf O Hf O O O O O O O O O O Hf O O O O Hf Hf Hf Hf O O O O Hf O Hf O O Hf O O O B B O O O O Tm O O B B B Tm O O O O B O", "tags": "01001111001000010100011011110001001000001110110010001011111100011010110121211222221112211222122211121112112111222212111121112122211212222221211111111111111111111111", "positions_angstrom": [[7.958, 3.794, 7.729], [6.034, 8.538, 10.205], [5.118, 6.359, 5.429], [9.864, 5.05, 6.178], [2.893, 9.704, 9.633], [0.768, 2.817, 9.829], [3.101, 4.562, 11.104], [6.442, 10.202, 12.189], [9.252, 0.925, 7.88], [0.346, 1.408, 5.747], [4.678, 4.524, 11.545], [6.62, 9.999, 7.743], [1.799, 3.466, 8.691], [5.679, 4.941, 7.518], [5.818, 0.955, 5.57], [1.722, 7.516, 11.193], [1.825, 1.175, 6.425], [6.09, 8.653, 11.853], [1.164, 7.209, 6.636], [4.845, 2.131, 6.121], [5.746, 4.946, 5.885], [6.416, 3.716, 9.766], [6.393, 2.34, 11.859], [1.703, 10.051, 6.43], [0.907, 1.349, 10.498], [4.806, 8.193, 12.761], [8.003, 6.313, 11.857], [7.169, 4.935, 11.96], [5.318, 7.782, 7.759], [0.31, 5.913, 7.21], [3.46, 8.271, 6.084], [2.305, 3.692, 12.139], [8.858, 8.914, 8.909], [5.643, 9.071, 8.692], [2.859, 7.824, 14.631], [2.117, 8.838, 8.509], [7.311, 4.863, 5.42], [4.976, 3.59, 5.369], [1.847, 2.175, 7.713], [2.095, 8.552, 6.911], [9.501, 7.51, 9.481], [4.768, 9.478, 15.043], [7.716, 0.655, 10.101], [9.296, 1.217, 6.251], [9.348, 6.048, 12.715], [3.077, 3.963, 9.552], [4.357, 10.012, 9.01], [9.771, 6.56, 8.235], [8.427, 6.682, 10.352], [6.4, 3.652, 8.202], [5.002, 7.804, 6.159], [8.697, 2.614, 5.675], [0.393, 7.66, 10.281], [8.28, 0.032, 5.701], [10.266, 0.273, 10.113], [8.61, 1.183, 12.56], [2.488, 6.103, 11.064], [8.951, 0.043, 9.205], [7.282, 0.988, 11.656], [0.53, 8.349, 14.852], [6.719, 10.214, 6.106], [3.318, 1.574, 5.847], [5.481, 2.404, 7.631], [0.758, 1.414, 12.131], [10.065, 0.821, 13.152], [8.514, 4.124, 6.232], [2.304, 0.644, 10.064], [6.064, 8.851, 5.481], [6.128, 3.863, 11.328], [7.247, 7.639, 12.404], [1.253, 4.799, 7.942], [4.449, 8.054, 14.358], [6.27, 2.396, 21.808], [3.775, 9.57, 19.502], [7.734, 2.393, 23.2], [2.013, 9.117, 18.878], [5.056, 6.224, 17.769], [1.016, 5.896, 21.811], [1.017, 9.4, 21.807], [1.019, 2.399, 21.817], [8.992, 9.409, 21.61], [3.78, 7.65, 23.566], [2.608, 1.167, 18.99], [2.792, 8.708, 10.899], [1.154, 7.83, 12.683], [6.587, 4.141, 23.63], [3.744, 9.41, 21.611], [0.428, 4.916, 16.073], [7.696, 6.754, 17.182], [3.779, 4.148, 23.577], [5.156, 7.644, 22.101], [7.739, 5.893, 23.199], [5.263, 6.798, 15.027], [1.342, 7.648, 23.619], [8.995, 2.397, 21.618], [5.15, 0.646, 22.1], [7.845, 4.779, 16.92], [7.268, 9.24, 16.677], [2.018, 0.086, 16.415], [10.401, 0.649, 22.102], [7.337, 8.301, 19.429], [8.957, 9.339, 19.543], [6.147, 7.86, 17.954], [6.592, 7.644, 23.626], [3.963, 5.744, 19.31], [6.738, 0.498, 17.465], [7.739, 9.398, 23.196], [3.819, 0.514, 15.869], [4.968, 9.554, 17.836], [5.038, 0.701, 19.963], [2.489, 5.896, 23.196], [6.266, 9.395, 21.811], [2.487, 2.397, 23.205], [9.026, 4.148, 23.574], [10.18, 7.716, 20.002], [1.335, 0.646, 23.629], [9.864, 5.513, 17.703], [3.545, 3.931, 17.833], [2.032, 5.886, 19.027], [8.042, 1.475, 16.328], [9.026, 0.645, 23.575], [5.004, 1.614, 17.274], [4.877, 4.083, 19.993], [0.176, 5.873, 19.451], [6.584, 0.646, 23.625], [10.147, 9.676, 13.118], [3.777, 0.649, 23.573], [1.338, 4.15, 23.631], [10.404, 7.649, 22.098], [4.175, 2.339, 19.119], [1.027, 0.149, 18.096], [10.403, 4.145, 22.105], [10.272, 0.604, 19.923], [8.994, 5.899, 21.614], [9.031, 7.65, 23.567], [3.746, 5.894, 21.614], [2.488, 9.401, 23.195], [3.744, 2.401, 21.619], [5.151, 4.142, 22.105], [6.263, 4.753, 15.778], [6.268, 5.892, 21.814], [9.083, 2.366, 19.445], [4.668, 7.701, 19.845], [7.82, 0.657, 19.102], [7.768, 3.515, 18.466], [0.463, 8.658, 13.483], [1.682, 7.576, 15.23], [1.985, 3.655, 16.052], [3.431, 1.696, 14.472], [10.279, 3.974, 19.988], [9.267, 3.504, 16.071], [9.026, 8.095, 16.204], [0.302, 4.698, 14.053], [1.433, 6.628, 16.142], [9.174, 2.196, 16.558], [3.215, 4.147, 16.525], [5.146, 5.506, 15.562], [1.748, 2.747, 13.858], [3.896, 4.908, 15.621], [10.053, 1.86, 17.609], [9.915, 9.309, 17.728], [0.01, 1.538, 14.488], [9.76, 5.58, 13.909], [9.251, 6.056, 15.126]]}, "structure_after_r2SCAN": {"cell_angstrom": [10.5, 10.5, 29.0], "elements": "O O O O Si O Si O O O O O Si O O Si Si Si O Si Si O O O Si O Si O O Si O O O Si O O O O O Si Si O O Si O O O O O Si Si O O O O O O Si Si O Si O O O Si Si O O Si O O Si O Hf Hf O O O O O O O O O O O O Hf O O Hf Hf O O O Hf Hf O O Hf O Hf Hf O Hf Hf Hf Hf O O Hf O Hf O O O O O O O O O O Hf O O O O Hf Hf Hf Hf O O O O Hf O Hf O O Hf O O O B B O O O O Tm O O B B B Tm O O O O B O", "tags": "01001111001000010100011011110001001000001110110010001011111100011010110121211222221112211222122211121112112111222212111121112122211212222221211111111111111111111111", "positions_angstrom": [[7.958, 3.794, 7.729], [6.084, 8.554, 10.192], [5.118, 6.359, 5.429], [9.864, 5.05, 6.178], [2.897, 9.705, 9.632], [0.768, 2.823, 9.824], [3.143, 4.562, 11.066], [6.528, 10.217, 12.184], [9.252, 0.925, 7.88], [0.346, 1.408, 5.747], [4.716, 4.538, 11.507], [6.62, 9.999, 7.743], [1.799, 3.466, 8.691], [5.679, 4.941, 7.518], [5.818, 0.955, 5.57], [1.747, 7.499, 11.175], [1.825, 1.175, 6.425], [6.187, 8.672, 11.832], [1.164, 7.209, 6.636], [4.845, 2.131, 6.121], [5.746, 4.946, 5.885], [6.445, 3.698, 9.765], [6.471, 2.364, 11.883], [1.703, 10.051, 6.43], [0.934, 1.353, 10.482], [4.912, 8.212, 12.739], [8.063, 6.306, 11.868], [7.186, 4.962, 11.959], [5.318, 7.782, 7.759], [0.31, 5.913, 7.21], [3.46, 8.271, 6.084], [2.364, 3.688, 12.11], [8.858, 8.914, 8.909], [5.643, 9.071, 8.692], [3.043, 7.952, 14.602], [2.117, 8.838, 8.509], [7.311, 4.863, 5.42], [4.976, 3.59, 5.369], [1.847, 2.175, 7.713], [2.095, 8.552, 6.911], [9.516, 7.513, 9.481], [4.971, 9.595, 14.991], [7.768, 0.683, 10.109], [9.296, 1.217, 6.251], [9.395, 6.0, 12.731], [3.099, 3.945, 9.526], [4.357, 10.012, 9.01], [9.771, 6.56, 8.235], [8.476, 6.657, 10.359], [6.4, 3.652, 8.202], [5.002, 7.804, 6.159], [8.697, 2.614, 5.675], [0.41, 7.674, 10.279], [8.28, 0.032, 5.701], [10.309, 0.263, 10.093], [8.691, 1.18, 12.568], [2.518, 6.095, 11.01], [8.976, 0.043, 9.206], [7.356, 1.012, 11.667], [0.727, 8.48, 14.833], [6.719, 10.214, 6.106], [3.318, 1.574, 5.847], [5.481, 2.404, 7.631], [0.821, 1.43, 12.114], [10.154, 0.815, 13.137], [8.514, 4.124, 6.232], [2.331, 0.658, 10.045], [6.064, 8.851, 5.481], [6.168, 3.872, 11.325], [7.355, 7.671, 12.388], [1.253, 4.799, 7.942], [4.634, 8.157, 14.352], [6.504, 2.473, 21.793], [4.018, 9.644, 19.486], [7.969, 2.471, 23.186], [2.253, 9.21, 18.868], [5.333, 6.269, 17.763], [1.251, 5.973, 21.796], [1.251, 9.478, 21.793], [1.254, 2.476, 21.803], [9.227, 9.486, 21.596], [4.015, 7.727, 23.552], [2.825, 1.278, 18.974], [2.797, 8.715, 10.904], [1.206, 7.756, 12.69], [6.821, 4.219, 23.615], [3.978, 9.488, 21.597], [0.668, 5.03, 16.067], [7.963, 6.853, 17.224], [4.013, 4.225, 23.563], [5.391, 7.722, 22.087], [7.973, 5.97, 23.185], [5.468, 6.943, 15.071], [1.576, 7.726, 23.605], [9.229, 2.474, 21.604], [5.385, 0.724, 22.085], [8.094, 4.889, 16.912], [7.497, 9.329, 16.657], [2.255, 0.165, 16.399], [10.635, 0.726, 22.088], [7.54, 8.461, 19.401], [9.198, 9.434, 19.54], [6.376, 7.946, 17.933], [6.826, 7.721, 23.611], [4.208, 5.816, 19.294], [6.965, 0.576, 17.472], [7.974, 9.475, 23.182], [4.042, 0.627, 15.842], [5.177, 9.626, 17.8], [5.276, 0.782, 19.933], [2.723, 5.973, 23.182], [6.5, 9.473, 21.797], [2.722, 2.475, 23.19], [9.261, 4.225, 23.559], [10.402, 7.792, 19.988], [1.569, 0.723, 23.614], [10.123, 5.611, 17.691], [3.779, 4.004, 17.804], [2.274, 5.959, 19.0], [8.263, 1.576, 16.355], [9.26, 0.723, 23.56], [5.242, 1.7, 17.259], [5.109, 4.157, 19.979], [0.424, 5.952, 19.449], [6.818, 0.724, 23.611], [10.269, 9.673, 13.044], [4.011, 0.726, 23.559], [1.573, 4.227, 23.617], [10.638, 7.726, 22.083], [4.404, 2.42, 19.103], [1.275, 0.241, 18.087], [10.637, 4.223, 22.091], [10.516, 0.684, 19.914], [9.228, 5.976, 21.599], [9.265, 7.727, 23.552], [3.981, 5.971, 21.599], [2.722, 9.478, 23.18], [3.978, 2.478, 21.605], [5.385, 4.22, 22.09], [6.529, 4.888, 15.737], [6.502, 5.969, 21.8], [9.324, 2.456, 19.433], [4.905, 7.774, 19.818], [8.062, 0.759, 19.093], [8.032, 3.639, 18.469], [0.588, 8.678, 13.454], [1.876, 7.709, 15.211], [2.219, 3.767, 16.017], [3.6, 1.791, 14.446], [10.533, 4.053, 19.98], [9.514, 3.597, 16.071], [9.262, 8.201, 16.218], [0.471, 4.749, 14.045], [1.632, 6.759, 16.121], [9.396, 2.297, 16.574], [3.458, 4.24, 16.498], [5.394, 5.626, 15.566], [1.838, 2.762, 13.86], [4.154, 5.008, 15.616], [10.296, 1.954, 17.604], [10.159, 9.404, 17.728], [0.122, 1.497, 14.486], [9.903, 5.606, 13.913], [9.456, 6.127, 15.136]]}, "notes_on_the_results": {"known_limit": "Where our DFT code holds a lanthanide's 4f shell in the core, it uses pslibrary's PAW files with an added f projector. That projector was set by agreement with VASP, so a repeat in VASP isn't wholly independent. "}, "run_times": ["melt and quench of 2 cells with the learned potential PET-MAD, 64 runs (164 atoms): 2,099 to 4,952 s each on 4 vCPUs (AMD EPYC, Intel Xeon).", "r²SCAN relaxation in our DFT code, 128 runs (164 atoms): 104 to 811 s each on 16 vCPUs (AMD EPYC, Intel Xeon).", "HSE06 single point in our DFT code, 4 runs (164 atoms): 453 to 1,046 s each on 16 vCPUs (AMD EPYC, Intel Xeon)."]}